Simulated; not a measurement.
{"material": "amorphous Zr₂Al₂O₇", "defect": "V in place of Zr", "method": "These results are calculated by density functional theory, in the hybrid HSE06 unless a key names another functional. The film is modelled by 6 periodic cells, with no surface, which were chosen from 8 for a low energy and a wide gap. First the learned potential PET-MAD-S 1.6 quenched them from the melt at about 60 K/ps, with springs to keep hot anions from pairing. r²SCAN then aged each by keeping whichever of over 100 local disturbances lowered it, and r²SCAN+rVV10 relaxed it to zero stress. Plain r²SCAN then relaxed its atoms once more. Each site is a random Zr atom of a cell. The film only relaxes about the defect, and isn't melted or annealed with it, so an impurity that was there during growth may be bonded otherwise. Our plane-wave PAW DFT code relaxed each charge at fixed volume and spin, first in r²SCAN (500 eV) from distorted starts and from the neighbouring charges' structures, and then in HSE06 (450 eV) from the best of those, at Γ. Spin–orbit coupling and zero-point motion are left out. Charged cells have Kumagai and Oba's correction, and vertical levels that of Gake et al., both in our own code, with the film's dielectric constants from perturbation theory in r²SCAN, at Γ in one to three of its cells.", "known_error": "In our tests, mostly on vacancies, H and main-group guests in oxides and nitrides, a site's thermodynamic level in HSE06 moved by 0.05 eV in VASP at the same structures (root mean square), by 0.2 in a cell four times as large, and by 0.2 with 60% more starts, which moved a mean of six sites by 0.1. Most hardly moved, and a few by 1 eV or more. Those starts moved HSE06's vertical levels by 0.4 eV, and formation energies in both HSE06 and r²SCAN by 0.2, apart from two sites in Si₃N₄. Where we compared them, HSE06's gaps of such cells lay from about 1.5 eV under measured ones (SiO₂ and AlN) to about 1 over (Nb₂O₅), so whether a level near an edge is in a real film's gap isn't settled.", "check_against_measurements": "In HSE06, eleven vertical levels in amorphous oxides were 0.9 eV from measured absorption, photoemission and detrapping energies (root mean square), which misses our bar of 0.6, though an absorption also has the attraction that these leave out. The error in a change was 1.2 eV, against 2.1 for predicting none. HSE06's thermodynamic levels in two silicate glasses failed against redox potentials in melts: under 80% of pairs were in order, and changes were worse than predicting none. A melt compensates each charge and these cells don't, and the errors follow the defect's charge, by about 1 eV for each unit.", "definitions": "A level is the Fermi level at which two relaxed charges are equal in energy, whatever barrier lies between them. A vertical level keeps the atoms of its first charge, and has no attraction between electron and hole. Each method's edges are its own highest filled and lowest empty levels of the same cell with nothing added. They can be tail states, and they and the film's own traps can lie on the miscoordinated atoms that a fast quench leaves. U is the level at which a charge gains an electron less that at which it loses one. It is given only at sites where every carrier is on or beside the defect, and the spin on the V changes in both steps with no bond between anions made or broken, so its mean needn't be the difference of the mean levels. A carrier counts as spread if under about half of it lies in a sphere of 15 atoms' volume. So small a cell can't hold a shallow, hydrogen-like state. A state with no unpaired electron is spin-restricted. Each method has its own state of each charge, which is the lowest that it found, except that one with a spread carrier has to be 0.7 eV lower to count, and one with a carrier trapped elsewhere 0.5 eV. Charges that weren't tried can be lower, as the film itself can trap further carriers. A bond is any contact within 0.45 Å of the covalent radii's sum that no third atom bridges at over 80°. Formation energies have the Fermi level at the method's own valence edge, and exchange atoms with bcc V and ω-Zr. They leave out what the glass itself gained, where undoing the defect shows a gain. If the V held all the change, its formal valence would be the charge plus 4. An atom's spin or share is that in its Voronoi cell.", "charges_tried": ["+1", "0", "−1", "−2"], "site": "2 of 6", "place_angstrom": [10.48, 7.59, 5.98], "bonds_of_the_Zr_that_was_there_in_r2scan": "O at 2.04, O at 2.10, O at 2.11, O at 2.19, O at 2.19, O at 2.28, O at 2.54 Å", "the_host_cells_atoms_by_number_of_bonds_in_r2scan": {"Al": {"4": 7, "5": 10, "6": 3}, "O": {"2": 1, "3": 44, "4": 24, "5": 1}, "Zr": {"5": 1, "6": 4, "7": 10, "8": 5}}, "structure_before_relaxing_made_from_the_r2scan_host": {"lattice_angstrom": [[10.906, -0.056, -0.169], [-0.057, 10.584, 0.031], [-0.17, 0.031, 10.558]], "positions_angstrom": {"Al1": [3.55, 3.93, 9.39], "Al2": [6.1, 5.06, 1.66], "Al3": [6.37, 8.73, 8.16], "Al4": [2.34, 6.41, 5.36], "Al5": [7.37, 2.56, -0.12], "Al6": [3.26, 8.27, 7.89], "Al7": [9.19, 10.02, 7.3], "Al8": [7.34, 7.09, 10.39], "Al9": [6.21, 3.18, 7.43], "Al10": [3.85, 9.82, 2.45], "Al11": [1.69, 1.82, 9.35], "Al12": [5.55, 7.2, 3.31], "Al13": [10.15, 10.46, 10.35], "Al14": [8.52, 5.2, 7.94], "Al15": [10.39, 1.71, 5.35], "Al16": [9.75, 10.48, 2.83], "Al17": [2.32, 9.44, 0.17], "Al18": [3.51, 9.02, 5.2], "Al19": [0.51, 7.87, 9.12], "Al20": [1.7, 11.08, 6.83], "O21": [8.63, 7.05, 11.61], "O22": [9.28, 9.27, 5.56], "O23": [7.06, 4.76, 7.01], "O24": [3.32, 0.02, 4.25], "O25": [10.43, 8.75, 7.73], "O26": [4.67, 5.93, 2.3], "O27": [8.99, 6.41, 6.73], "O28": [6.18, 1.02, -0.25], "O29": [7.41, 1.8, 1.68], "O30": [6.36, 7.21, 7.3], "O31": [5.49, 0.22, 2.3], "O32": [6.04, 6.27, 0.26], "O33": [1.94, 3.55, 8.69], "O34": [9.99, 4.17, 8.03], "O35": [9.24, 3.93, 2.27], "O36": [2.39, 9.46, 6.8], "O37": [4.09, 9.04, 0.71], "O38": [6.7, 1.2, 4.71], "O39": [6.93, 7.88, 4.49], "O40": [4.21, 8.38, 3.57], "O41": [0.64, 4.02, 0.69], "O42": [9.15, 10.62, 1.08], "O43": [0.5, 9.16, -0.08], "O44": [4.7, 9.33, 8.39], "O45": [0.96, 0.86, 5.25], "O46": [6.14, 3.69, 0.49], "O47": [4.06, 6.75, 8.67], "O48": [0.84, 3.34, 3.15], "O49": [7.54, 2.78, 8.6], "O50": [1.65, 8.02, 4.74], "O51": [10.92, 3.38, 5.59], "O52": [9.26, 1.2, 6.61], "O53": [9.32, 6.59, 4.29], "O54": [0.67, 1.4, 7.9], "O55": [0.88, 6.72, 7.64], "O56": [3.35, 5.02, 0.09], "O57": [2.49, 0.24, 9.57], "O58": [-0.05, 6.53, 10.08], "O59": [3.41, 3.38, 2.35], "O60": [6.54, 8.3, 1.95], "O61": [11.32, 0.77, 2.28], "O62": [11.07, 1.51, 10.19], "O63": [7.11, 5.95, 2.95], "O64": [2.27, 8.2, 9.41], "O65": [4.89, 4.11, 8.3], "O66": [5.38, 5.88, 4.95], "O67": [2.07, 9.42, 2.02], "O68": [2.35, 6.92, 1.37], "O69": [2.64, 5.55, 3.83], "O70": [3.66, 2.33, 10.12], "O71": [8.97, 2.99, 10.47], "O72": [9.2, 0.17, 8.93], "O73": [9.46, 1.5, 3.8], "O74": [3.62, 7.45, 6.23], "O75": [7.02, 8.71, 9.83], "O76": [3.27, 2.56, 4.76], "O77": [5.43, 3.31, 5.74], "O78": [3.28, 1.29, 7.22], "O79": [8.42, 4.11, 4.71], "O80": [0.2, 5.95, 2.46], "O81": [8.19, 5.76, 9.53], "O82": [10.3, 8.76, 2.85], "O83": [5.84, 3.52, 2.98], "O84": [8.05, 9.89, 3.18], "O85": [5.15, 9.82, 5.7], "O86": [5.7, 1.45, 7.48], "O87": [7.44, 9.72, 7.21], "O88": [2.92, 5.02, 6.4], "O89": [0.59, 5.84, 5.43], "O90": [3.26, 0.96, 1.84], "Zr91": [4.24, 4.26, 4.19], "Zr92": [4.08, 6.97, 0.2], "Zr93": [8.42, 7.77, 2.87], "Zr94": [4.92, 5.83, 7.11], "Zr95": [7.63, 2.58, 3.56], "Zr96": [2.12, 1.52, 3.42], "Zr97": [1.18, 7.86, 2.78], "Zr98": [10.49, 2.47, 1.46], "Zr99": [7.51, 5.91, 5.24], "Zr100": [4.69, 1.32, 5.65], "Zr101": [6.97, 10.15, 1.22], "Zr102": [7.13, 9.82, 5.18], "Zr103": [9.57, 2.16, 8.51], "Zr104": [4.47, 0.68, 8.89], "Zr105": [0.96, 4.65, 7.22], "Zr106": [4.93, 2.12, 1.46], "Zr107": [10.36, 4.63, 3.93], "Zr108": [2.13, 4.92, 1.82], "Zr109": [9.77, 5.38, 10.95], "V110": [10.48, 7.59, 5.98]}}, "gap_in_hse06_ev": 5.45, "gap_in_r2scan_ev": 4.21, "levels": [{"charges": "+1/0", "above_valence_edge_in_hse06_ev": 1.82, "below_conduction_edge_in_hse06_ev": 3.62, "above_valence_edge_in_r2scan_ev": 1.44}, {"charges": "0/−1", "above_valence_edge_in_hse06_ev": 2.78, "below_conduction_edge_in_hse06_ev": 2.67, "above_valence_edge_in_r2scan_ev": 2.3}, {"charges": "−1/−2", "above_valence_edge_in_hse06_ev": 4.49, "below_conduction_edge_in_hse06_ev": 0.95, "above_valence_edge_in_r2scan_ev": 3.78}], "vertical_levels": [{"from_charge": "+1", "to_charge": "0", "above_valence_edge_in_hse06_ev": 3.32, "below_conduction_edge_in_hse06_ev": 2.12}, {"from_charge": "0", "to_charge": "+1", "above_valence_edge_in_hse06_ev": 0.57, "below_conduction_edge_in_hse06_ev": 4.88}, {"from_charge": "0", "to_charge": "−1", "above_valence_edge_in_hse06_ev": 4.29, "below_conduction_edge_in_hse06_ev": 1.16}, {"from_charge": "−1", "to_charge": "0", "above_valence_edge_in_hse06_ev": 1.47, "below_conduction_edge_in_hse06_ev": 3.98}, {"from_charge": "−1", "to_charge": "−2", "above_valence_edge_in_hse06_ev": 5.98, "below_conduction_edge_in_hse06_ev": -0.53, "notes_on_hse06": ["Here it lies within the conduction band."]}, {"from_charge": "−2", "to_charge": "−1", "above_valence_edge_in_hse06_ev": 3.0, "below_conduction_edge_in_hse06_ev": 2.44}], "u_by_charge_in_hse06_ev": {"0": 0.95, "−1": 1.72}, "states_in_hse06": [{"charge": "+1", "unpaired_electrons": 0, "lowest_of_the_charges_tried_at_fermi_levels": "below 1.82 eV", "formation_energy_in_r2scan_ev": 2.35, "correction_included_in_hse06_ev": -0.02, "bonds_of_the_added_V": "O at 1.69, O at 1.71, O at 1.90, O at 1.93, O at 1.96, O at 2.55 Å", "unpaired_electrons_tried_in_either_method": [0], "starts": {"HSE06": 1, "r²SCAN": 7}, "largest_force_ev_per_angstrom": 0.012, "relaxed_positions_of_atoms_that_moved_over_0.15_angstrom": {"Al7": [9.27, 9.89, 7.34], "Al14": [8.34, 4.79, 8.11], "Al19": [0.52, 7.81, 9.29], "O22": [9.7, 8.74, 5.76], "O25": [10.27, 8.49, 7.95], "O27": [8.98, 6.27, 6.85], "O40": [4.38, 8.47, 3.57], "O49": [7.56, 3.03, 8.55], "O50": [1.94, 8.05, 4.54], "O52": [9.41, 1.03, 6.59], "O53": [9.21, 6.46, 4.29], "O55": [0.7, 6.66, 7.79], "O58": [0.04, 6.49, 10.28], "O71": [8.98, 2.82, 10.43], "O87": [7.53, 9.62, 7.07], "O88": [2.8, 5.1, 6.47], "O89": [0.47, 6.1, 5.56], "Zr102": [6.93, 9.81, 5.15], "Zr103": [9.7, 2.05, 8.51], "V110": [10.28, 7.28, 6.45]}}, {"charge": "0", "unpaired_electrons": 1, "carriers": "on or beside the defect", "lowest_of_the_charges_tried_at_fermi_levels": "above 1.82 eV and below 2.78 eV", "formation_energy_in_r2scan_ev": 3.8, "bonds_of_the_added_V": "O at 1.80, O at 1.82, O at 1.99, O at 2.02, O at 2.04, O at 2.35 Å", "atoms_with_most_spin": [{"atom": "V110", "spin": 1.0}], "unpaired_electrons_tried_in_either_method": [1], "starts": {"HSE06": 1, "r²SCAN": 8}, "largest_force_ev_per_angstrom": 0.038, "relaxed_positions_of_atoms_that_moved_over_0.15_angstrom": {"Al8": [7.3, 7.23, 10.64], "Al12": [5.48, 7.0, 3.49], "Al14": [8.44, 5.18, 8.07], "O21": [8.72, 6.96, 11.73], "O22": [9.47, 8.93, 5.66], "O25": [10.34, 8.65, 7.82], "O26": [4.59, 5.76, 2.43], "O40": [4.38, 8.39, 3.51], "O50": [1.93, 8.03, 4.53], "O55": [0.73, 6.72, 7.69], "O60": [6.91, 8.35, 1.64], "O69": [2.58, 5.4, 3.92], "O88": [2.81, 5.09, 6.5], "O89": [0.5, 6.04, 5.5], "Zr101": [7.08, 10.25, 1.13], "V110": [10.29, 7.44, 6.24]}}, {"charge": "−1", "unpaired_electrons": 2, "carriers": "on or beside the defect", "lowest_of_the_charges_tried_at_fermi_levels": "above 2.78 eV and below 4.49 eV", "formation_energy_in_r2scan_ev": 6.09, "correction_included_in_hse06_ev": 0.24, "bonds_of_the_added_V": "O at 1.94, O at 2.00, O at 2.07, O at 2.11, O at 2.14, O at 2.26 Å", "atoms_with_most_spin": [{"atom": "V110", "spin": 1.88}], "unpaired_electrons_tried_in_either_method": [0, 2], "starts": {"HSE06": 1, "r²SCAN": 11}, "largest_force_ev_per_angstrom": 0.023, "relaxed_positions_of_atoms_that_moved_over_0.15_angstrom": {"Al8": [7.29, 7.23, 10.65], "Al12": [5.48, 6.99, 3.49], "O21": [8.71, 6.97, 11.73], "O22": [9.19, 9.14, 5.57], "O26": [4.6, 5.75, 2.43], "O40": [4.36, 8.37, 3.5], "O50": [1.92, 8.02, 4.53], "O60": [6.89, 8.34, 1.63], "O69": [2.61, 5.4, 3.91], "O89": [0.54, 5.98, 5.47], "Zr101": [7.08, 10.24, 1.15], "V110": [10.32, 7.5, 6.13]}}, {"charge": "−2", "unpaired_electrons": 3, "carriers": "on or beside the defect", "lowest_of_the_charges_tried_at_fermi_levels": "above 4.49 eV", "formation_energy_in_r2scan_ev": 9.87, "correction_included_in_hse06_ev": 0.69, "bonds_of_the_added_V": "O at 2.03, O at 2.08, O at 2.12, O at 2.17, O at 2.24 Å", "atoms_with_most_spin": [{"atom": "V110", "spin": 2.7}], "other_minima": [{"uncorrected_energy_over_this_in_hse06_ev": 0.51, "unpaired_electrons": 1, "carriers": "some trapped elsewhere in the film"}], "unpaired_electrons_tried_in_either_method": [1, 3], "starts": {"HSE06": 2, "r²SCAN": 12}, "largest_force_ev_per_angstrom": 0.012, "relaxed_positions_of_atoms_that_moved_over_0.15_angstrom": {"Al8": [7.27, 7.2, 10.62], "Al11": [1.59, 1.76, 9.24], "Al12": [5.48, 6.98, 3.5], "O21": [8.68, 6.94, 11.71], "O22": [9.2, 9.44, 5.49], "O26": [4.57, 5.75, 2.44], "O30": [6.31, 7.2, 7.15], "O40": [4.37, 8.36, 3.52], "O50": [1.91, 8.01, 4.53], "O55": [1.14, 6.51, 7.92], "O58": [-0.15, 6.65, 10.11], "O60": [6.87, 8.32, 1.59], "O70": [3.86, 2.31, 10.16], "O75": [7.09, 8.67, 9.69], "Zr99": [7.55, 5.98, 5.37], "Zr101": [7.08, 10.23, 1.14], "V110": [10.2, 7.65, 5.85]}}]}